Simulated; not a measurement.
{"series": "Core levels after adsorption of HNMe2 on the bare (100) faces of group IV", "what_changes": "the crystal", "about": "These values are gathered from the members' own records, and the series may have further members that aren't given here. A pair of members is compared in the methods that have both. The methods disagree on it if two put it in opposite orders, each by more than any stated margin, and it's otherwise too close to tell if one is within that margin. Signs are counted likewise. A percentage is null where the mean size is within the margin. Agreement between methods doesn't show that they're right.", "quantities": [{"quantity": "N 1s binding energy from the clean face's vacuum level, in eV", "methods_and_checks": ["Plane-wave PAW DFT in VASP 6.6.1, as the difference of total energies with and without a core hole, corrected on a surface for the hole's periodic images. Each functional takes the same structure, which r²SCAN+rVV10 in our DFT code relaxed, mostly from a learned potential's proposal. Each element's binding energies are tied to one measured line, so the functionals' agreement on their size shows little, and it's their changes between members that test them. The runs have a frozen core, and on our test molecules r²SCAN's 2p shifts of Al, Si, P and S were on average 6 to 7% larger than all-electron PySCF's, by up to 0.6 eV, and some metals' were off by as large a share or more. A small shift whose initial- and final-state parts nearly cancel can be off by a larger one. A member with unlike atoms of an element gives the sort that its note names. Unless the quantity names an element, that atom can be of another element from one member to the next, as the one that binds comes first. Outside metals each face has its own zero, its vacuum level, so a change of binding energy between faces includes that of their potentials, and spectra wouldn't show it as it stands. Members can differ in their site and coverage, and their own records have the known errors."], "members": [{"member": "bare Si(100), with buckled dimers (p(2×2))", "note": "1s of N in HNMe2, bonded to H and 2 C, and to Si of the surface", "r²SCAN": 406.36, "HSE06": 406.38, "PBEsol": 406.31}, {"member": "bare Si₀.₅Ge₀.₅(100), with buckled dimers (p(2×2))", "note": "1s of N in HNMe2, bonded to H and 2 C, and to Si of the surface", "r²SCAN": 406.18, "HSE06": 406.19, "PBEsol": 406.12}, {"member": "bare Ge(100), with buckled dimers (p(2×2))", "note": "1s of N in HNMe2, bonded to H and 2 C, and to Ge of the surface", "r²SCAN": 405.68, "HSE06": 405.71, "PBEsol": 405.66}], "agreement": {"margin": 0.1, "all methods": {"on_each_member's_sign": {"agree": 3, "disagree": 0}, "on_each_pair's_order": {"agree": 3, "disagree": 0}}, "HSE06 against r²SCAN": {"on_each_member's_sign": {"agree": 3, "disagree": 0}, "on_each_pair's_order": {"agree": 3, "disagree": 0}, "mean_difference": 0.02, "mean_absolute_difference_as_percent_of_the_mean_size": 0.0, "mean_absolute_difference_in_changes_between_members_as_percent_of_their_mean_size": 2.9}, "PBEsol against r²SCAN": {"on_each_member's_sign": {"agree": 3, "disagree": 0}, "on_each_pair's_order": {"agree": 3, "disagree": 0}, "mean_difference": -0.0433, "mean_absolute_difference_as_percent_of_the_mean_size": 0.0, "mean_absolute_difference_in_changes_between_members_as_percent_of_their_mean_size": 5.9}}}, {"quantity": "shift from free HNMe2's N bonded to H and 2 C, in eV", "methods_and_checks": ["Plane-wave PAW DFT in VASP 6.6.1, as the difference of total energies with and without a core hole, corrected on a surface for the hole's periodic images. Each functional takes the same structure, which r²SCAN+rVV10 in our DFT code relaxed, mostly from a learned potential's proposal. Each element's binding energies are tied to one measured line, so the functionals' agreement on their size shows little, and it's their changes between members that test them. The runs have a frozen core, and on our test molecules r²SCAN's 2p shifts of Al, Si, P and S were on average 6 to 7% larger than all-electron PySCF's, by up to 0.6 eV, and some metals' were off by as large a share or more. A small shift whose initial- and final-state parts nearly cancel can be off by a larger one. A member with unlike atoms of an element gives the sort that its note names. Unless the quantity names an element, that atom can be of another element from one member to the next, as the one that binds comes first. Outside metals each face has its own zero, its vacuum level, so a change of binding energy between faces includes that of their potentials, and spectra wouldn't show it as it stands. Members can differ in their site and coverage, and their own records have the known errors."], "members": [{"member": "bare Si(100), with buckled dimers (p(2×2))", "note": "1s of N in HNMe2, bonded to H and 2 C, and to Si of the surface; counted from free HNMe2's N bonded to H and 2 C", "r²SCAN": 1.5, "HSE06": 1.5, "PBEsol": 1.35}, {"member": "bare Si₀.₅Ge₀.₅(100), with buckled dimers (p(2×2))", "note": "1s of N in HNMe2, bonded to H and 2 C, and to Si of the surface; counted from free HNMe2's N bonded to H and 2 C", "r²SCAN": 1.32, "HSE06": 1.31, "PBEsol": 1.16}, {"member": "bare Ge(100), with buckled dimers (p(2×2))", "note": "1s of N in HNMe2, bonded to H and 2 C, and to Ge of the surface; counted from free HNMe2's N bonded to H and 2 C", "r²SCAN": 0.82, "HSE06": 0.83, "PBEsol": 0.7}], "agreement": {"margin": 0.1, "all methods": {"on_each_member's_sign": {"agree": 3, "disagree": 0}, "on_each_pair's_order": {"agree": 3, "disagree": 0}}, "HSE06 against r²SCAN": {"on_each_member's_sign": {"agree": 3, "disagree": 0}, "on_each_pair's_order": {"agree": 3, "disagree": 0}, "mean_difference": 0.0, "mean_absolute_difference_as_percent_of_the_mean_size": 0.5, "mean_absolute_difference_in_changes_between_members_as_percent_of_their_mean_size": 2.9}, "PBEsol against r²SCAN": {"on_each_member's_sign": {"agree": 3, "disagree": 0}, "on_each_pair's_order": {"agree": 3, "disagree": 0}, "mean_difference": -0.143, "mean_absolute_difference_as_percent_of_the_mean_size": 11.8, "mean_absolute_difference_in_changes_between_members_as_percent_of_their_mean_size": 5.9}}}, {"quantity": "C 1s binding energy from the clean face's vacuum level, in eV", "methods_and_checks": ["Plane-wave PAW DFT in VASP 6.6.1, as the difference of total energies with and without a core hole, corrected on a surface for the hole's periodic images. Each functional takes the same structure, which r²SCAN+rVV10 in our DFT code relaxed, mostly from a learned potential's proposal. Each element's binding energies are tied to one measured line, so the functionals' agreement on their size shows little, and it's their changes between members that test them. The runs have a frozen core, and on our test molecules r²SCAN's 2p shifts of Al, Si, P and S were on average 6 to 7% larger than all-electron PySCF's, by up to 0.6 eV, and some metals' were off by as large a share or more. A small shift whose initial- and final-state parts nearly cancel can be off by a larger one. A member with unlike atoms of an element gives the sort that its note names. Unless the quantity names an element, that atom can be of another element from one member to the next, as the one that binds comes first. Outside metals each face has its own zero, its vacuum level, so a change of binding energy between faces includes that of their potentials, and spectra wouldn't show it as it stands. Members can differ in their site and coverage, and their own records have the known errors."], "members": [{"member": "bare Si(100), with buckled dimers (p(2×2))", "note": "1s of C in HNMe2, bonded to 3 H and N", "r²SCAN": 291.51, "HSE06": 291.51, "PBEsol": 291.39}, {"member": "bare Si₀.₅Ge₀.₅(100), with buckled dimers (p(2×2))", "note": "1s of C in HNMe2, bonded to 3 H and N", "r²SCAN": 291.36, "HSE06": 291.35, "PBEsol": 291.19}, {"member": "bare Ge(100), with buckled dimers (p(2×2))", "note": "1s of C in HNMe2, bonded to 3 H and N", "r²SCAN": 291.13, "HSE06": 291.12, "PBEsol": 291.0}], "agreement": {"margin": 0.1, "all methods": {"on_each_member's_sign": {"agree": 3, "disagree": 0}, "on_each_pair's_order": {"agree": 3, "disagree": 0}}, "HSE06 against r²SCAN": {"on_each_member's_sign": {"agree": 3, "disagree": 0}, "on_each_pair's_order": {"agree": 3, "disagree": 0}, "mean_difference": -0.00667, "mean_absolute_difference_as_percent_of_the_mean_size": 0.0, "mean_absolute_difference_in_changes_between_members_as_percent_of_their_mean_size": 2.6}, "PBEsol against r²SCAN": {"on_each_member's_sign": {"agree": 3, "disagree": 0}, "on_each_pair's_order": {"agree": 3, "disagree": 0}, "mean_difference": -0.14, "mean_absolute_difference_as_percent_of_the_mean_size": 0.0, "mean_absolute_difference_in_changes_between_members_as_percent_of_their_mean_size": 13.2}}}, {"quantity": "shift from free HNMe2's C bonded to 3 H and N, in eV", "methods_and_checks": ["Plane-wave PAW DFT in VASP 6.6.1, as the difference of total energies with and without a core hole, corrected on a surface for the hole's periodic images. Each functional takes the same structure, which r²SCAN+rVV10 in our DFT code relaxed, mostly from a learned potential's proposal. Each element's binding energies are tied to one measured line, so the functionals' agreement on their size shows little, and it's their changes between members that test them. The runs have a frozen core, and on our test molecules r²SCAN's 2p shifts of Al, Si, P and S were on average 6 to 7% larger than all-electron PySCF's, by up to 0.6 eV, and some metals' were off by as large a share or more. A small shift whose initial- and final-state parts nearly cancel can be off by a larger one. A member with unlike atoms of an element gives the sort that its note names. Unless the quantity names an element, that atom can be of another element from one member to the next, as the one that binds comes first. Outside metals each face has its own zero, its vacuum level, so a change of binding energy between faces includes that of their potentials, and spectra wouldn't show it as it stands. Members can differ in their site and coverage, and their own records have the known errors."], "members": [{"member": "bare Si(100), with buckled dimers (p(2×2))", "note": "1s of C in HNMe2, bonded to 3 H and N; counted from free HNMe2's C bonded to 3 H and N", "r²SCAN": 0.11, "HSE06": 0.1, "PBEsol": -0.02}, {"member": "bare Si₀.₅Ge₀.₅(100), with buckled dimers (p(2×2))", "note": "1s of C in HNMe2, bonded to 3 H and N; counted from free HNMe2's C bonded to 3 H and N", "r²SCAN": -0.05, "HSE06": -0.07, "PBEsol": -0.22}, {"member": "bare Ge(100), with buckled dimers (p(2×2))", "note": "1s of C in HNMe2, bonded to 3 H and N; counted from free HNMe2's C bonded to 3 H and N", "r²SCAN": -0.28, "HSE06": -0.3, "PBEsol": -0.41}], "agreement": {"margin": 0.1, "all methods": {"on_each_member's_sign": {"agree": 1, "disagree": 0, "too_close_to_tell": 2}, "on_each_pair's_order": {"agree": 3, "disagree": 0}}, "HSE06 against r²SCAN": {"on_each_member's_sign": {"agree": 1, "disagree": 0, "too_close_to_tell": 2}, "on_each_pair's_order": {"agree": 3, "disagree": 0}, "mean_difference": -0.0167, "mean_absolute_difference_as_percent_of_the_mean_size": 11.4, "mean_absolute_difference_in_changes_between_members_as_percent_of_their_mean_size": 2.6}, "PBEsol against r²SCAN": {"on_each_member's_sign": {"agree": 1, "disagree": 0, "too_close_to_tell": 2}, "on_each_pair's_order": {"agree": 3, "disagree": 0}, "mean_difference": -0.143, "mean_absolute_difference_as_percent_of_the_mean_size": 97.7, "mean_absolute_difference_in_changes_between_members_as_percent_of_their_mean_size": 10.3}}}, {"quantity": "shift from the substrate's own line, of a surface atom that the species has changed, in eV", "methods_and_checks": ["Plane-wave PAW DFT in VASP 6.6.1, as the difference of total energies with and without a core hole, corrected on a surface for the hole's periodic images. Each functional takes the same structure, which r²SCAN+rVV10 in our DFT code relaxed, mostly from a learned potential's proposal. Each element's binding energies are tied to one measured line, so the functionals' agreement on their size shows little, and it's their changes between members that test them. The runs have a frozen core, and on our test molecules r²SCAN's 2p shifts of Al, Si, P and S were on average 6 to 7% larger than all-electron PySCF's, by up to 0.6 eV, and some metals' were off by as large a share or more. A small shift whose initial- and final-state parts nearly cancel can be off by a larger one. A member with unlike atoms of an element gives the sort that its note names. Unless the quantity names an element, that atom can be of another element from one member to the next, as the one that binds comes first. Outside metals each face has its own zero, its vacuum level, so a change of binding energy between faces includes that of their potentials, and spectra wouldn't show it as it stands. Members can differ in their site and coverage, and their own records have the known errors."], "members": [{"member": "bare Si(100), with buckled dimers (p(2×2))", "note": "2p3/2 of surface Si bonded to 3 Si, and to N of the species", "r²SCAN": 0.72, "HSE06": 0.74, "PBEsol": 0.67}, {"member": "bare Si₀.₅Ge₀.₅(100), with buckled dimers (p(2×2))", "note": "2p3/2 of surface Si bonded to 2 Si and Ge, and to N of the species", "r²SCAN": 0.57, "HSE06": 0.6, "PBEsol": 0.53}, {"member": "bare Ge(100), with buckled dimers (p(2×2))", "note": "3d5/2 of surface Ge bonded to 3 Ge, and to N of the species", "r²SCAN": 0.36, "HSE06": 0.4, "PBEsol": 0.33}], "agreement": {"margin": 0.1, "all methods": {"on_each_member's_sign": {"agree": 3, "disagree": 0}, "on_each_pair's_order": {"agree": 3, "disagree": 0}}, "HSE06 against r²SCAN": {"on_each_member's_sign": {"agree": 3, "disagree": 0}, "on_each_pair's_order": {"agree": 3, "disagree": 0}, "mean_difference": 0.03, "mean_absolute_difference_as_percent_of_the_mean_size": 5.5, "mean_absolute_difference_in_changes_between_members_as_percent_of_their_mean_size": 5.6}, "PBEsol against r²SCAN": {"on_each_member's_sign": {"agree": 3, "disagree": 0}, "on_each_pair's_order": {"agree": 3, "disagree": 0}, "mean_difference": -0.04, "mean_absolute_difference_as_percent_of_the_mean_size": 7.3, "mean_absolute_difference_in_changes_between_members_as_percent_of_their_mean_size": 5.6}}}]}